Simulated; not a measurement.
{"formula": "Sc2InO", "space_group": "Cmcm", "property": "barrier to an atom's migration", "of": {"atom": "O", "mechanism": "interstitial", "path": "the easiest"}, "method": {"name": "r²SCAN in a supercell, on paths from nudged elastic bands in the learned potential PET-MAD", "program": "The DFT code, with UPET 0.3.1 and ASE 3.30 for the paths", "known_error": ""}, "notes": ["The barrier is the least energy, above the lowest form of one isolated interstitial, at which the hops that were found join into an endless path. The energy to make the interstitial, its binding to other defects, and zero-point motion are left out.", "The supercell has 72 atoms and repeats every 10.1 Å, with the crystal's lattice held. The interstitial is neutral, since the crystal is a metal.", "The potential's own figures, the hops' lengths and the size corrections come from structures that the learned potential PET-MAD relaxed and DFT didn't. The potential was trained on r²SCAN.", "Each energy has its own size correction, for the strain between the defect and its periodic copies, which the potential finds in a cell of 288 atoms.", "The search follows a limited number of forms and hops, and can miss a lower path.", "Fixed settings of the search for hops, unless a run says otherwise: BFGS relaxes the defect's forms to 0.015 eV/Å or for 150 steps, whichever comes first. Each hop is first relaxed halfway along, in up to 5 of the roomiest ways past the atoms in between. Only hops that may bear on a barrier, and a few more, get a band, by one of those ways. Another way gets one only if its middle lies below that band's top, so a lower way can be missed. A band starts with 5 to 9 images between its ends, and has springs of 1 eV/Å² and the improved tangent. FIRE moves it to 0.3 eV/Å or for 25 steps, and then, with its top image climbing and looser limits for the others, to 0.04 eV/Å or for 80 steps. A band that passes a resting place is split there. A top image that hasn't settled is then moved on its own, by BFGS. A hop is given up if its ends relax to other places, if over 0.12 eV/Å is left on its top image, or if an atom jumps over 2.2 Å between images. In a larger cell BFGS relaxes each form and saddle to 0.01 eV/Å or for 110 steps, with a saddle kept from moving along its unstable mode, or along its band if none is found. It counts as lost there if its fastest atom's distance to one of its 4 nearest neighbours changes by over 0.3 Å. Any band still running 120 minutes into the search is stopped, and so is any relaxation at 180 minutes.", "Fixed settings of the denser bands in PET-MAD: up to 12 hops that still have no saddle, and may decide the easiest path or the barrier that was asked for, get such bands from two starts, and keep the lower. Those have 7 to 35 images between their ends, whatever number the run has set, and springs of 5 eV/Å². FIRE moves them whole for up to 250 steps, and only then do their top images climb, by BFGS. They are given up 220 minutes into the search, and in this potential the search's other two limits on time are 180 minutes longer than usual.", "Fixed settings of DFT's correction of a hop: it takes up to 10 quasi-Newton steps, which start from the potential's force constants and move no atom over 0.2 Å. They end once the next is predicted to change the energy by under 0.02 eV, or 0.06 after the last that is allowed, and that change is added. A saddle whose first forces reach 0.15 eV/Å (rms) is also tested by a step off it, if any step is left."], "structure": {"cell": {"a": 4.226, "b": 15.633, "c": 4.237}, "sites": [["Sc", "4c", 0, 0.0844, 0.25], ["Sc", "4c", 0, 0.7496, 0.25], ["In", "4c", 0, 0.423, 0.25], ["O", "4c", 0, 0.2177, 0.25]], "relaxed_in": "r²SCAN", "starting_structure": "a calculated one from the Alexandria database"}, "values": {"barrier_eV": 1.2, "path_crosses_the_crystal": "in the ac plane", "hops_calculated_in_DFT": [{"between": "form A and form B", "length_Å": 3.2, "saddle_above_the_lowest_form_eV": 1.2}, {"between": "form A and form A", "length_Å": 4.24, "direction": "along c", "saddle_above_the_lowest_form_eV": 1.2}, {"between": "form B and form B", "length_Å": 2.67, "direction": "in the bc plane", "saddle_above_the_lowest_form_eV": 1.41}, {"between": "form A and form A", "atoms_move_by_Å": [2.53, 2.53], "saddle_above_the_lowest_form_eV": 1.49}], "neighbours_of_the_moving_atom": {"at_the_limiting_saddle": "2 Sc at 2.00 Å and 1 In at 2.11 Å", "nearest_other_atom_there": "O at 2.43 Å", "nearest_Sc_there_had_they_not_moved": "1.93 to 2.10 Å"}, "size_correction_in_the_barrier_eV": -0.06, "by_the_learned_potential_alone": {"barrier_eV": 1.11, "energies_along_the_limiting_hop_without_size_correction_eV": [0.0, 0.29, 0.71, 0.84, 1.0, 1.17, 0.85, 0.51, 0.23], "limiting_hop_bows_by_Å": 1.1}}, "ground_state": {"method": "r²SCAN", "program": "dft", "energy_above_hull_meV_per_atom": 31, "magnetic_order": "none"}, "notes_on_the_results": {"notes": ["As the potential relaxes it, without DFT, the interstitial can rest in several forms. Form A is at (0.50, 0.13, 0.25), with 3 Sc at 2.03 to 2.08 Å, 2 In at 2.52 to 2.56 Å and 2 O at 2.63 Å. Form B, which is 0.23 eV higher, is at (0.00, 0.05, 0.75), with 3 Sc at 2.10 Å and 2 In at 2.41 Å.", "On the potential's interstitial and saddle, r²SCAN found forces of 0.09 eV/Å (rms). Relaxing them in r²SCAN moved atoms by up to 0.18 Å. That took 1 step for the interstitial and 1 step for the saddle.", "Of 20 candidate hops, the potential has a finished band for 14. The search dropped 4 of the 20 beforehand, for lying over about 5 eV halfway or for sliding to another resting place. With no correction for the cell's size, it has the limiting hop's top at 1.17 eV. The lowest hops that this calculation left to the potential are one from form A to form A, in which 2 atoms move together, by 3.19 and 2.53 Å, with its top at 1.86 eV; one from form A to form A, of 4.81 Å along ⟨212⟩, at 1.88 eV; one from form A to form B, of 4.99 Å along b, at 1.88 eV by a path that bows 2.3 Å. Those with no finished band include one from form B to form B, in which 2 atoms move, by 4.17 and 3.35 Å, whose roughly relaxed middle lies at 1.24 eV (though its saddle is probably over 1.62).", "Joining hops into one network in all three directions takes 2.27 eV without a size correction, by a calculation that rests partly on structures which only the potential PET-OMat relaxed.", "In the supercell the potential has 1.17 eV for the saddle that limits its own easiest path, and on the same structures, with no atom moved, a second potential, PET-OMat, has 1.23 eV."]}, "run_times": {"this_property": ["The learned potential PET-MAD, relaxations and nudged elastic bands for an interstitial's hops, then single points of the smaller cell in PET-OMat (73 atoms, at least 14 paths, minima and saddles relaxed again with 289 atoms): 3.2 h on 16 vCPUs (AMD EPYC).", "The learned potential PET-MAD, finite-difference Hessian to precondition DFT's steps, 5 runs (73 atoms): 46 to 94 s each on 4 vCPUs, summing to 6.8 min.", "r²SCAN single point, 11 runs (73 atoms, 48 k-points): 76 s to 3.8 min each on 16 vCPUs, summing to 23 min.", "Together these used 57 vCPU-hours."]}}